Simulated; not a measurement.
{"formula": "TlHg3Se2", "space_group": "C2/m", "property": "relaxed structure and formation energy", "method": {"name": "r²SCAN+rVV10", "program": "our DFT code", "known_error": "On compounds with a large volume per atom in our tests, it missed measured formation enthalpies by 0.06 eV per atom and volumes by 1.7% on average. Its competing phases and elements may have used any of our builds. Put on one zero, their energies agreed within 0.13 meV per atom in nine of ten, but about one magnetic run in fifty ended in another state."}, "notes": ["The values with spin–orbit coupling rest on a further run, with no atom moved. All the others leave it out. In our tests on six compounds, our DFT code and VASP differed by 0.01 eV per atom on average in the coupling's effect on the formation energy.", "The hull is built from a list of measured and predicted phases of these elements, in the same method. Most of those were relaxed by a learned potential and then loosely by DFT, which in a few left the potential's cell as it was.", "Without spin–orbit coupling, which lowers free atoms of Tl, Pb, Bi and Po, the cohesive energy is too high.", "A label such as Hg1 counts that element's sites, in the structure's order.", "The formation energy is relative to hcp Tl, solid Hg and trigonal Se.", "Our list of phases has no other structure of this formula, so none was compared."], "caution": "Some of these results are doubtful; see the notes after them.", "values": {"formation_energy_eV_per_atom": -0.204, "energy_above_hull_meV_per_atom": 46, "cohesive_energy_eV_per_atom": 1.87, "band_gap_eV": 0.0, "states_at_fermi_level_per_eV_per_atom": 0.003, "unenhanced_sommerfeld_coefficient_mJ_per_K2_per_mol_of_atoms": 0.008, "density_g_per_cm3": 9.7, "volume_Å3_per_atom": 27.52, "magnetic_order": "none", "formation_energy_with_spin_orbit_eV_per_atom": -0.187, "band_gap_with_spin_orbit_eV": 0.0, "states_at_fermi_level_with_spin_orbit_per_eV_per_atom": 0.004, "dimensions_of_bonding": 3, "is_polar": false, "nearest_neighbours_Å": {"Hg–Hg": 2.64, "Hg–Se": 2.7, "Tl–Se": 3.22}, "neighbours": {"Tl": "7 Se (3 at 3.22, 2 at 3.38 and 2 at 3.46 Å) and 1 Tl at 3.71 Å", "Hg1": "5 Hg (1 at 2.64, 2 at 3.42 and 2 at 3.45 Å) and 2 Se at 2.73 Å", "Hg2": "1 Se at 2.71 Å and 5 Hg (1 at 2.72, 2 at 3.40 and 2 at 3.42 Å)", "Hg3": "3 Se (1 at 2.70 and 2 at 2.74 Å) and 3 Hg (1 at 2.72 and 2 at 3.45 Å)", "Se1": "3 Hg (1 at 2.71 and 2 at 2.74 Å) and 3 Tl at 3.22 Å", "Se2": "3 Hg (1 at 2.70 and 2 at 2.73 Å) and 4 Tl (2 at 3.38 and 2 at 3.46 Å)"}, "shortest_distances_of_other_pairs_Å": {"Tl–Hg": 3.97}, "lowest_mixture_of_other_formulas": [{"formula": "Tl2Hg3Se4", "space_group": "C2/c", "share_of_atoms": 0.75, "formation_energy_eV_per_atom": -0.333, "structure_is_from": "the Materials Project"}, {"formula": "Hg", "share_of_atoms": 0.25}], "energy_above_that_mixture_meV_per_atom": 46}, "structure": {"cell": {"a": 15.789, "b": 4.167, "c": 10.057, "beta": 93.58}, "sites": [["Tl", "4i", 0.1174, 0, 0.0247], ["Hg", "4i", -0.0041, 0, 0.6309], ["Hg", "4i", 0.3263, 0, 0.5673], ["Hg", "4i", 0.3329, 0, 0.2978], ["Se", "4i", 0.261, 0, 0.8105], ["Se", "4i", 0.4867, 0, 0.1941]], "relaxed_in": "r²SCAN+rVV10", "before_relaxation": {"source": "a calculated one from the Alexandria database", "space_group": "C2/m", "cell": {"a": 16.408, "b": 4.276, "c": 10.246, "beta": 92.84}, "sites": [["Tl", "4i", 0.1195, 0, 0.0233], ["Hg", "4i", 0.0002, 0, 0.6324], ["Hg", "4i", 0.3252, 0, 0.5553], ["Hg", "4i", 0.3277, 0, 0.2795], ["Se", "4i", 0.2639, 0, 0.81], ["Se", "4i", 0.482, 0, 0.1953]]}}, "notes_on_the_results": {"notes": ["DFT reaches this structure both by itself and after a learned potential has taken the relaxation's first steps. No distortion of lower symmetry was looked for, except any that an order of spins or orbitals brings, so the crystal may be unstable against one.", "The states at the Fermi level are averaged over about 0.1 eV. The mesh of k-points doesn't resolve so few, so they and the Sommerfeld coefficient are only rough.", "Through its 7 Se, Tl shares faces with 3 Tl, edges with 4 Tl and 5 Hg, and corners with 11 Hg. Through its 2 Se, Hg1 shares edges with 2 Tl, and corners with 4 Tl and 4 Hg (Hg–Se–Hg 79 to 99°). Through its 1 Se, Hg2 shares corners with 3 Tl and 2 Hg (Hg–Se–Hg 82°). Through its 3 Se, Hg3 shares edges with 3 Tl, and corners with 4 Tl and 6 Hg (Hg–Se–Hg 79 to 99°).", "The relaxed crystal is itself among the listed phases, one from Alexandria.", "No lower state came from starting with parallel spins.", "Any gap is under 0.05 eV, as the valence and conduction bands touch or nearly do. They are at most 0.03 eV apart.", "With spin–orbit coupling it has no gap, as the valence and conduction bands touch.", "Its bands, in r²SCAN+rVV10, touch or overlap only slightly, and that functional can close a real gap."]}, "run_times": {"relaxation_and_ground_state": ["The learned potential PET-MAD, first guess at the structure, which DFT may not use (12 atoms): 12 s on 4 vCPUs (Intel Xeon).", "Our DFT code, r²SCAN+rVV10 single point, 7 runs (12 atoms): from 17 s (108 k-points, spin-polarised, light settings) to 49 s (160 k-points) on 4 vCPUs, summing to 3.1 min.", "Our DFT code, r²SCAN+rVV10 relaxation, 3 runs (12 atoms): from 10 s (36 k-points, 7 steps) to 35 s (288 k-points, 2 steps) on 16 vCPUs, summing to 62 s.", "Our DFT code, r²SCAN+rVV10 relaxation (12 atoms, 36 k-points, 6 steps): 24 s on 4 vCPUs (Intel Xeon 6975P-C).", "Our DFT code, r²SCAN+rVV10 single point with band energies (12 atoms, 81 k-points, bands at 133 k-points): 15 s on 16 vCPUs (AMD EPYC).", "Our DFT code, r²SCAN+rVV10 single point with band energies (12 atoms, 81 k-points, bands at 20 k-points): 13 s on 4 vCPUs (AMD EPYC 9R45).", "Our DFT code, r²SCAN+rVV10 single point with density of states (12 atoms, 60 k-points, 480-point k-mesh for the density of states): 20 s on 16 vCPUs (Intel Xeon).", "Our DFT code, r²SCAN+rVV10+SOC single point with density of states (12 atoms, 60 k-points, 480-point k-mesh for the density of states): 16 s on one H100 GPU.", "Our DFT code, r²SCAN+rVV10+SOC single point with band energies (12 atoms, 60 k-points, bands at 10 k-points): 39 s on 16 vCPUs (Intel Xeon).", "Together these used 52 vCPU-minutes and 16 s of an H100."]}}